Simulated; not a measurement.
{"film": "amorphous In–Ga–Zn oxide (In:Ga:Zn = 2:1:2)", "defect": "one added H", "series": "Added H atoms in amorphous In–Ga–Zn oxide (In:Ga:Zn = 2:1:2), from site to site", "method": "Plane-wave PAW DFT in our DFT code, at the one k-point (¼, ¼, ¼) and at the film's own fixed lattice. r²SCAN found the structures, with the middle of a smooth cutoff at 330 eV in the searches and then at 540 eV. HSE06, DD-PBE0 and HISS are single points at those structures, at 510 eV. DD-PBE0 has 1/ε∞ = 0.265 of exact exchange, by the film's calculated ε∞, and HISS is a double range-separated hybrid. An even number of electrons was relaxed without spin, and then tested for a lower magnetic state in r²SCAN, but in the hybrids only at saddles with a narrow gap. \"HSE06, relaxed\" is no single point, but has each structure converged again in HSE06. At each charge DFT relaxed starting structures about the site, and for a full shell that stayed there a learned potential proposed more. The lowest form at the site was taken, which needn't be the lowest in the cell. Where hops were searched, it then settled, step by step, into any lower minimum that it reaches with its electrons kept, either over less than 0.2 eV or, if that minimum is no hop away, by a way no higher than its lowest hop. Values are for the settled form unless they say otherwise. H was searched throughout one sphere, of radius 3.5 Å about an O, so its forms lie at different places. At +1 it's a hydroxyl. At −1 it was searched as H⁻ on metal, and separately as a hydroxyl beside two electrons that metals trap within 4.2 Å of the H, and a level takes the lower of those in each method unless it says otherwise. That second search mostly began by drawing two metals together as the O between them made way. It had no learned potential, hops or settling, so how fast its form arises is unknown, and charge 0 wasn't started from it. A hop moves an O or H by over 1.5 Å to another site, or changes what an H is bonded to. It keeps any trapped electrons at every minimum and saddle on its way, and in r²SCAN has a barrier back of at least 0.15 eV. Its barrier is r²SCAN's highest saddle over the start, with no zero-point energy or correction for images. Where it has several, those within 0.1 eV of that one were tested too, and some lower ones, as where its prefactor is large. Its rate adds the waiting time over any of them that lengthens the wait by a quarter or more in some method. An untested one may still be the slowest. A rate is along that one way, and counts no time in any minimum but the start. A hop's end may fall further. A single hop may be undone, so these aren't the activation energies of diffusion. Climbing-image nudged elastic bands (NEBs) ran towards the likeliest neighbouring minima. A saddle was sought at each hump, and any that converged was relaxed down both sides, until saddles, or NEBs with no hump, joined the two ends, or a few rounds had run. The lowest hops found are given, with each sort of end in turn. Rates are from harmonic transition-state theory with quantum modes and no thermal expansion, times Skodje and Truhlar's tunnelling factor for a parabolic barrier. A prefactor is one saddle's rate divided by exp(−barrier/kT), so it includes the zero-point energy, which the barrier leaves out. Every method's rate has r²SCAN's prefactor, in which any other mode within 15 cm⁻¹ of zero counts as 15. The modes are the whole cell's, at the lower cutoff. Structures and charges are r²SCAN's. In, Ga and Zn count as bonded to O within 2.65, 2.35 and 2.5 Å, and to H within 2.45, 2.2 and 2.25. A bond to O is broken or made if it passes that by 0.15 Å on both sides. Coordinates are in Å from the O, the vacant site, the H or the middle of two H.", "film's_making": "The film is modelled by 7 cubic, periodic and stoichiometric cells of 161 atoms, with no surface and no hydrogen of their own. A learned potential cooled each from a melt, at 10 K/ps from 1,900 to 700 K, at no pressure. 1 more of this film's cells was dropped for beginning to crystallise. r²SCAN relaxed the cells to zero pressure, though a cube keeps a shear stress of about 1 GPa, and aged them: it put a vacancy (neutral, and +2) or a proton at each O, or a hydride beside each metal atom, relaxed, undid that and relaxed again, and kept any form that was over 0.04 eV lower with no O–O or metal–metal bond. A wider search can still find lower ones. A sputtered or ALD film isn't made so, and its structure may differ.", "known_errors": "At 34 sites r²SCAN's search was repeated with twice the effort and another seed. Of their 50 lowest barriers, 37 stayed within 0.05 eV. The rest moved by a median of 24%, and three several-fold, mostly as the defect began in another form. At the full cutoff and with opposite finite differences, 12 hops' r²SCAN prefactors moved by 0.08 of a decade (root mean square; 20%), but the harmonic approximation itself wasn't tested. Converged again in cells eight times as large, in r²SCAN at the lower cutoff, 61 barriers moved by 0.10 eV (root mean square; 12% of their mean), and most where the defect rearranges the film widely. Nine more had saddles whose filled level lay over r²SCAN's conduction edge or within 0.3 eV of it, and at least four of those ionised. Even with their electrons kept at the defect, the nine fell by 25% on average (17% in HSE06 at those structures), and two by over 75%. At the same structures, 31 r²SCAN barriers differed in VASP by 0.05 eV (root mean square; 6%). Against the RPA at the same structures, 36 barriers of defects with H were on average 12% lower in r²SCAN, and 7 to 8% in HSE06 and DD-PBE0, while HISS's scattered by 12%. For 24 of bare vacancies, the root mean square difference was 5% in HSE06 and DD-PBE0, 10% in r²SCAN and 14% in HISS. ", "lab_check": "We found no measurement of single hops in a film, or of H⁻'s, so only H⁺'s long-range diffusion was tested. For H⁺ in crystalline In₂O₃, HSE06's diffusivity at 450 °C was 6 times the measured one, within our bar of 30 times, but its activation energy was 44% (0.21 eV) too high, which misses our bar of 25%. In amorphous InGaZnO₄, HSE06's diffusivity (a geometric mean of eight cells) was off from four measured ones by a factor of 12 (from the logarithms' root mean square), within the bar of 30, being about 12 times too low at 100 °C and 19 times too high at 400. Its activation energy was 54% (0.44 eV) over the slope through those four, which misses the bar of 25%, and the other methods' were 46 to 68% over. The search was widened after the first comparison, in which HSE06 had a factor of 14 and 61%. The four are from one study, by way of a later paper's figure, of films rich in H whose ratio we took to be 1:1:1, and don't lie on one line: deuterium's slope up to 200 °C is 0.89 eV, and H's from 300 °C is 1.29. In crystalline ZnO, where we set no bar as measured slopes disagree, HSE06's diffusivity at 300 °C was about 85 times two measured ones, which traps may lower. Models of films' anneals and transistors' drift that were built on like calculations have missed their tests against measurements.", "cell": {"atoms": "In28 Ga14 Zn28 O91", "side_Å": 12.71, "film's_density_g/cm³": 6.03}, "site": "cell 2, site 97, an O that was chosen at random, apart from its cell's others", "charges": [{"charge": "+1", "start": {"hydrogen_is": "a hydroxyl", "hydrogen": [{"nearest_O_Å": 0.985, "next_O_Å": 1.74, "between_those_O_Å": 2.7, "nearest_O's_metals": "In at 2.08 Å (4 O), In at 2.15 Å (6 O)", "Bader_charge_e": 0.61}]}, "search": "17 relaxations at neighbouring places, 43 NEBs and 47 saddles", "hops": [{"hop": "the proton moves to another O", "saddles_on_the_way": 3, "at_the_highest": "a rearrangement on the way", "H_moves_Å": [3.28], "film's_change": {"furthest_move": "O by 0.96 Å", "move_over_0.5_Å": "2 O, 2 Zn and 1 In", "bonds_broken": "2 In–O and 1 Zn–O", "bonds_made": "1 In–O, 1 Ga–O and 2 Zn–O"}, "saddle": {"its_unstable_mode_moves_most": "H", "hydrogen": [{"nearest_O_Å": 0.972, "next_O_Å": 2.07, "between_those_O_Å": 2.62, "nearest_O's_metals": "Zn at 1.88 Å (4 O), Zn at 2.04 Å (5 O)", "Bader_charge_e": 0.58}], "atoms_within_3.5_Å_of_the_moving_H_xyz": "H 0.00 0.00 0.00; O -0.40 0.86 0.23; O 1.68 -0.46 1.12; Zn -0.02 0.41 2.19; Zn -2.07 0.89 -0.64; In 2.33 0.74 -0.37; O -0.79 -1.37 2.35; O 2.02 -0.56 -2.14; O 1.65 2.67 -0.47; O -3.33 0.05 0.80; Zn -2.56 -1.49 1.73; Zn 0.03 3.42 0.36; O -2.85 -0.25 -2.00", "imaginary_wavenumber_cm⁻¹": 101}, "end": {"hydrogen_is": "a hydroxyl", "hydrogen": [{"nearest_O_Å": 0.97, "next_O_Å": 2.37, "between_those_O_Å": 2.9, "nearest_O's_metals": "Zn at 1.90 Å (4 O), Zn at 2.21 Å (5 O), In at 2.27 Å (5 O)", "Bader_charge_e": 0.58}]}, "end_over_the_start_eV": {"r²SCAN": 0.93, "HSE06": 1.07, "DD-PBE0": 1.09, "HISS": 1.32, "HSE06, relaxed": 1.07}, "barrier_eV": {"r²SCAN": 1.15, "HSE06": 1.28, "DD-PBE0": 1.3, "HISS": 1.52, "HSE06, relaxed": 1.28}, "barrier's_range_across_methods": {"eV": 0.37, "percent_of_their_mean": 28}, "zero-point_change_eV": -0.08, "other_saddles_that_slow_it": [{"over_r²SCAN's_highest_eV": {"r²SCAN": -0.03, "HSE06": -0.09, "DD-PBE0": -0.09, "HISS": -0.19}, "imaginary_wavenumber_cm⁻¹": 48, "zero-point_change_eV": -0.05, "prefactor_THz": {"100 °C": 27.0, "250 °C": 20.0, "400 °C": 17.0}}], "rates": {"100 °C": {"prefactor_THz": 180.0, "log10_of_the_rate_per_second": {"r²SCAN": -1.8, "HSE06": -3.2, "DD-PBE0": -3.5, "HISS": -6.3, "HSE06, relaxed": -3.2}, "range_in_decades": 4.4, "H's_rate_over_D's": 1.2}, "250 °C": {"prefactor_THz": 140.0, "log10_of_the_rate_per_second": {"r²SCAN": 2.4, "HSE06": 1.5, "DD-PBE0": 1.3, "HISS": -0.5, "HSE06, relaxed": 1.5}, "range_in_decades": 2.9, "H's_rate_over_D's": 1.1}, "400 °C": {"prefactor_THz": 130.0, "log10_of_the_rate_per_second": {"r²SCAN": 4.8, "HSE06": 4.1, "DD-PBE0": 4.0, "HISS": 2.6, "HSE06, relaxed": 4.1}, "range_in_decades": 2.1, "H's_rate_over_D's": 1.1}}, "notes": ["Its rates, and H's over D's (in r²SCAN), count the other saddle given too, while the barrier and the prefactor beside them are those of r²SCAN's highest alone. A height over it is from single points at both saddles, as the search left them, with spin tested only at a narrow gap. Relaxed HSE06 takes HSE06's."]}, {"hop": "the proton moves to another O", "saddles_on_the_way": 5, "at_the_highest": "H turns on its O", "H_moves_Å": [3.0], "film's_change": {"furthest_move": "Ga by 1.31 Å", "move_over_0.5_Å": "1 Ga and 2 O", "bonds_broken": "1 In–O and 2 Ga–O", "bonds_made": "3 Ga–O and 1 Zn–O"}, "saddle": {"its_unstable_mode_moves_most": "H", "hydrogen": [{"nearest_O_Å": 0.97, "next_O_Å": 2.3, "between_those_O_Å": 2.85, "nearest_O's_metals": "Ga at 1.91 Å (5 O), Zn at 2.12 Å (4 O), In at 2.30 Å (6 O)", "Bader_charge_e": 0.55}], "atoms_within_3.5_Å_of_the_moving_H_xyz": "H 0.00 0.00 0.00; O -0.82 -0.52 -0.07; Ga -0.04 -2.10 0.66; O 0.73 0.94 -1.96; In -1.47 1.28 -1.37; O 1.52 -1.31 1.43; Zn -2.41 0.16 1.16; O -1.12 1.16 2.15; O 1.32 -2.07 -1.15; O -0.50 2.81 -0.30; In 0.37 2.51 1.59; In 2.50 1.49 -0.74; Ga 1.40 -0.72 -2.72; O -0.86 -1.93 2.50; In 0.00 -0.21 3.44", "imaginary_wavenumber_cm⁻¹": 172}, "end": {"hydrogen_is": "a hydroxyl", "hydrogen": [{"nearest_O_Å": 0.987, "next_O_Å": 1.9, "between_those_O_Å": 2.81, "nearest_O's_metals": "Ga at 1.87 Å (4 O), In at 2.21 Å (6 O), Zn at 2.39 Å (4 O)", "Bader_charge_e": 0.61}]}, "end_over_the_start_eV": {"r²SCAN": 1.02, "HSE06": 1.07, "DD-PBE0": 1.09, "HISS": 1.25, "HSE06, relaxed": 1.07}, "barrier_eV": {"r²SCAN": 1.23, "HSE06": 1.33, "DD-PBE0": 1.36, "HISS": 1.58, "HSE06, relaxed": 1.33}, "barrier's_range_across_methods": {"eV": 0.35, "percent_of_their_mean": 26}, "zero-point_change_eV": -0.07, "other_saddles_that_slow_it": [{"over_r²SCAN's_highest_eV": {"r²SCAN": -0.02, "HSE06": 0.01, "DD-PBE0": 0.01, "HISS": 0.07}, "imaginary_wavenumber_cm⁻¹": 73, "zero-point_change_eV": -0.07, "prefactor_THz": {"100 °C": 79.0, "250 °C": 64.0, "400 °C": 60.0}}, {"over_r²SCAN's_highest_eV": {"r²SCAN": -0.03, "HSE06": -0.08, "DD-PBE0": -0.09, "HISS": -0.17}, "imaginary_wavenumber_cm⁻¹": 182, "zero-point_change_eV": -0.07, "prefactor_THz": {"100 °C": 250.0, "250 °C": 210.0, "400 °C": 200.0}}, {"over_r²SCAN's_highest_eV": {"r²SCAN": -0.04, "HSE06": -0.04, "DD-PBE0": -0.04, "HISS": -0.05}, "imaginary_wavenumber_cm⁻¹": 50, "zero-point_change_eV": -0.06, "prefactor_THz": {"100 °C": 78.0, "250 °C": 66.0, "400 °C": 62.0}}], "rates": {"100 °C": {"prefactor_THz": 590.0, "log10_of_the_rate_per_second": {"r²SCAN": -2.7, "HSE06": -4.3, "DD-PBE0": -4.7, "HISS": -8.3, "HSE06, relaxed": -4.3}, "range_in_decades": 5.6, "H's_rate_over_D's": 1.0}, "250 °C": {"prefactor_THz": 500.0, "log10_of_the_rate_per_second": {"r²SCAN": 1.9, "HSE06": 0.7, "DD-PBE0": 0.5, "HISS": -2.1, "HSE06, relaxed": 0.7}, "range_in_decades": 4.0, "H's_rate_over_D's": 1.0}, "400 °C": {"prefactor_THz": 470.0, "log10_of_the_rate_per_second": {"r²SCAN": 4.4, "HSE06": 3.5, "DD-PBE0": 3.3, "HISS": 1.4, "HSE06, relaxed": 3.5}, "range_in_decades": 3.0, "H's_rate_over_D's": 1.0}}, "notes": ["Its rates, and H's over D's (in r²SCAN), count the other saddles given too, while the barrier and the prefactor beside them are those of r²SCAN's highest alone. A height over it is from single points at both saddles, as the search left them, with spin tested only at a narrow gap. Relaxed HSE06 takes HSE06's."]}, {"hop": "the proton moves to another O", "saddles_on_the_way": 5, "at_the_highest": "a rearrangement on the way", "H_moves_Å": [3.64], "film's_change": {"furthest_move": "Ga by 1.34 Å", "move_over_0.5_Å": "1 Ga", "bonds_broken": "2 Ga–O", "bonds_made": "2 Ga–O"}, "saddle": {"its_unstable_mode_moves_most": "In", "hydrogen": [{"nearest_O_Å": 0.97, "next_O_Å": 2.06, "between_those_O_Å": 2.65, "nearest_O's_metals": "Ga at 1.93 Å (5 O), Zn at 2.10 Å (4 O), In at 2.19 Å (6 O)", "Bader_charge_e": 0.57}], "moving_O's_metals": "Zn at 1.95 Å (4 O), Zn at 1.96 Å (4 O), In at 2.08 Å (5 O)", "atoms_within_3.5_Å_of_the_moving_O_xyz": "O 0.00 0.00 0.00; Zn -0.35 1.88 -0.38; Zn 1.66 -0.88 -0.56; In -0.66 -0.99 1.71; In -2.45 -0.49 -0.99; O -0.99 -1.53 -2.07; O -2.30 1.52 -0.08; Ga 1.63 1.36 1.77; O 0.38 0.51 2.78; O 2.71 0.01 0.93; O 0.87 2.80 0.87; O -2.37 -1.83 0.62; O 1.91 -0.37 -2.45; O 1.50 -2.81 -0.51; Zn -0.28 -3.09 -1.11; O 0.36 2.54 -2.11; O 0.53 -2.59 2.16", "imaginary_wavenumber_cm⁻¹": 49}, "end": {"hydrogen_is": "a hydroxyl", "hydrogen": [{"nearest_O_Å": 0.974, "next_O_Å": 2.12, "between_those_O_Å": 3.02, "nearest_O's_metals": "Ga at 1.87 Å (5 O), In at 2.31 Å (6 O)", "Bader_charge_e": 0.61}]}, "end_over_the_start_eV": {"r²SCAN": 0.76, "HSE06": 0.76, "DD-PBE0": 0.77, "HISS": 0.77, "HSE06, relaxed": 0.76}, "barrier_eV": {"r²SCAN": 1.27, "HSE06": 1.35, "DD-PBE0": 1.37, "HISS": 1.53, "HSE06, relaxed": 1.35}, "barrier's_range_across_methods": {"eV": 0.26, "percent_of_their_mean": 19}, "zero-point_change_eV": -0.04, "other_saddles_that_slow_it": [{"over_r²SCAN's_highest_eV": {"r²SCAN": -0.06, "HSE06": -0.01, "DD-PBE0": 0.0, "HISS": 0.11}, "imaginary_wavenumber_cm⁻¹": 73, "zero-point_change_eV": -0.07, "prefactor_THz": {"100 °C": 79.0, "250 °C": 64.0, "400 °C": 60.0}}], "rates": {"100 °C": {"prefactor_THz": 28.0, "log10_of_the_rate_per_second": {"r²SCAN": -3.7, "HSE06": -4.9, "DD-PBE0": -5.2, "HISS": -8.4, "HSE06, relaxed": -4.9}, "range_in_decades": 4.6, "H's_rate_over_D's": 0.9}, "250 °C": {"prefactor_THz": 26.0, "log10_of_the_rate_per_second": {"r²SCAN": 1.1, "HSE06": 0.3, "DD-PBE0": 0.1, "HISS": -2.1, "HSE06, relaxed": 0.3}, "range_in_decades": 3.3, "H's_rate_over_D's": 0.9}, "400 °C": {"prefactor_THz": 26.0, "log10_of_the_rate_per_second": {"r²SCAN": 3.8, "HSE06": 3.2, "DD-PBE0": 3.0, "HISS": 1.3, "HSE06, relaxed": 3.2}, "range_in_decades": 2.5, "H's_rate_over_D's": 0.9}}, "notes": ["Its rates, and H's over D's (in r²SCAN), count the other saddle given too, while the barrier and the prefactor beside them are those of r²SCAN's highest alone. A height over it is from single points at both saddles, as the search left them, with spin tested only at a narrow gap. Relaxed HSE06 takes HSE06's."]}]}, {"charge": "−1", "start": {"hydrogen_is": "H on metal", "hydrogen": [{"nearest_O_Å": 2.429, "its_metals": "In at 1.81 Å (5 O), In at 2.00 Å (5 O)", "Bader_charge_e": -0.43}]}, "search": "22 relaxations at neighbouring places, 15 NEBs and 23 saddles", "ionising": "It can give electrons to the conduction band, as it becomes a hydroxyl. In r²SCAN the lowest such way found has its top 1.04 eV over the start. That is only an upper bound, and has no rate, since the band lies well over its true edge at this k-point. That way is lower than any hop that was found at this charge, so in r²SCAN it would probably ionise first.", "hops": [{"hop": "H moves among the metals", "saddles_on_the_way": 1, "H_moves_Å": [3.48], "film's_change": {"furthest_move": "O by 0.76 Å", "move_over_0.5_Å": "2 O and 1 In", "bonds_broken": "1 In–O", "bonds_made": "1 In–O"}, "saddle": {"its_unstable_mode_moves_most": "H", "hydrogen": [{"nearest_O_Å": 2.129, "its_metals": "In at 1.71 Å (4 O)", "Bader_charge_e": -0.27}], "atoms_within_3.5_Å_of_the_moving_H_xyz": "H 0.00 0.00 0.00; In 1.55 -0.41 0.59; O -0.92 -1.21 -1.49; O -1.87 0.78 0.77; O 1.04 1.05 2.06; In -0.86 0.44 2.55; In -2.62 -0.93 -0.26; O 1.82 -2.19 -0.65; O 2.86 0.42 -0.84; In -1.19 0.56 -2.72; In 1.82 2.09 -1.56; Ga 0.13 -2.74 -1.67; O -1.26 2.51 -1.69; Ga -2.49 2.10 -0.40; O 0.89 1.04 -3.13", "imaginary_wavenumber_cm⁻¹": 412}, "end": {"hydrogen_is": "H on metal", "hydrogen": [{"nearest_O_Å": 2.468, "its_metals": "In at 1.81 Å (4 O), In at 1.94 Å (5 O)", "Bader_charge_e": -0.43}]}, "end_over_the_start_eV": {"r²SCAN": 0.21, "HSE06": 0.21, "DD-PBE0": 0.2, "HISS": 0.17, "HSE06, relaxed": 0.19}, "barrier_eV": {"r²SCAN": 1.23, "HSE06": 1.22, "DD-PBE0": 1.22, "HISS": 1.22, "HSE06, relaxed": 1.22}, "barrier's_range_across_methods": {"eV": 0.01, "percent_of_their_mean": 1}, "zero-point_change_eV": -0.03, "rates": {"100 °C": {"prefactor_THz": 13.0, "log10_of_the_rate_per_second": {"r²SCAN": -3.5, "HSE06": -3.3, "DD-PBE0": -3.4, "HISS": -3.4, "HSE06, relaxed": -3.4}, "range_in_decades": 0.1, "H's_rate_over_D's": 1.6}, "250 °C": {"prefactor_THz": 12.0, "log10_of_the_rate_per_second": {"r²SCAN": 1.3, "HSE06": 1.3, "DD-PBE0": 1.3, "HISS": 1.3, "HSE06, relaxed": 1.3}, "range_in_decades": 0.1, "H's_rate_over_D's": 1.5}, "400 °C": {"prefactor_THz": 12.0, "log10_of_the_rate_per_second": {"r²SCAN": 3.9, "HSE06": 4.0, "DD-PBE0": 3.9, "HISS": 3.9, "HSE06, relaxed": 3.9}, "range_in_decades": 0.1, "H's_rate_over_D's": 1.4}}}, {"hop": "from H on metal to a hydroxyl", "saddles_on_the_way": 1, "H_moves_Å": [2.35], "film's_change": {"furthest_move": "O by 0.61 Å", "move_over_0.5_Å": "1 O and 1 Zn", "bonds_broken": "1 In–O and 1 Zn–O", "bonds_made": "1 Zn–O"}, "saddle": {"its_unstable_mode_moves_most": "H", "hydrogen": [{"nearest_O_Å": 1.482, "its_metals": "In at 1.83 Å (4 O)", "Bader_charge_e": 0.0}], "atoms_within_3.5_Å_of_the_moving_H_xyz": "H 0.00 0.00 0.00; O 1.23 -0.78 0.27; In -0.71 0.68 -1.55; Zn 0.73 -0.61 2.11; O -1.14 0.30 2.39; O 0.26 -1.16 -2.39; In 0.43 -2.52 -0.80; O -1.27 -2.25 0.80; In -2.30 1.49 0.79; O -0.87 2.73 -0.26; Zn 3.01 -0.20 -0.31; O 0.95 1.50 -2.59", "imaginary_wavenumber_cm⁻¹": 1114}, "end": {"hydrogen_is": "a hydroxyl", "hydrogen": [{"nearest_O_Å": 0.98, "next_O_Å": 2.54, "between_those_O_Å": 2.83, "nearest_O's_metals": "Zn at 1.98 Å (4 O), Zn at 2.01 Å (4 O), In at 2.41 Å (6 O)", "Bader_charge_e": 0.5}], "trapped_electrons": {"of_the_highest_filled_level": "In with 4 O has 17% (and gains 0.64 e), In with 5 O has 9% (and gains 0.23 e)", "closest_of_those_metals": "In–In at 2.83 Å, against 3.32 in the perfect film"}}, "end_over_the_start_eV": {"r²SCAN": 0.49, "HSE06": 0.53, "DD-PBE0": 0.59, "HISS": 0.85, "HSE06, relaxed": 0.51}, "barrier_eV": {"r²SCAN": 1.28, "HSE06": 1.38, "DD-PBE0": 1.42, "HISS": 1.67, "HSE06, relaxed": 1.38}, "barrier's_range_across_methods": {"eV": 0.39, "percent_of_their_mean": 27}, "zero-point_change_eV": -0.1, "rates": {"100 °C": {"prefactor_THz": 1200.0, "log10_of_the_rate_per_second": {"HSE06": -3.6, "DD-PBE0": -4.1, "HISS": -7.5, "HSE06, relaxed": -3.5}, "range_in_decades": 3.9, "H's_rate_over_D's": 3.2}, "250 °C": {"prefactor_THz": 420.0, "log10_of_the_rate_per_second": {"HSE06": 1.3, "DD-PBE0": 0.9, "HISS": -1.4, "HSE06, relaxed": 1.4}, "range_in_decades": 2.8, "H's_rate_over_D's": 2.1}, "400 °C": {"prefactor_THz": 280.0, "log10_of_the_rate_per_second": {"HSE06": 4.1, "DD-PBE0": 3.8, "HISS": 2.0, "HSE06, relaxed": 4.1}, "range_in_decades": 2.2, "H's_rate_over_D's": 1.8}}, "notes": ["At the saddle, in r²SCAN, the highest filled level lies over the conduction edge or within 0.3 eV of it, so in a larger cell the band may take its electrons.", "At the end, in r²SCAN and HSE06, the highest filled level lies over the conduction edge or within 0.3 eV of it, so in a larger cell the band may take its electrons."]}]}], "note_on_the_runs": "A run of rough relaxations has up to four, with the time of all and the steps of the longest.", "run_times": ["rough r²SCAN relaxations of a search, in our DFT code, 11 runs (162 atoms): 78 to 620 s each on 8 vCPUs (AMD EPYC).", "rough r²SCAN bands, with their saddles and descents, in our DFT code, 58 runs (162 atoms): 76 to 2,653 s each on 8 vCPUs (AMD EPYC, Intel Xeon).", "r²SCAN saddle search and single point, in our DFT code, 6 runs (162 atoms): 170 to 194 s each on 8 vCPUs (AMD EPYC).", "single points in HSE06, DD-PBE0, HISS, with the search for lower states, in our DFT code, 10 runs (162 atoms): 35 to 90 s each on one H200.", "HSE06 saddle search and single point, in our DFT code, 5 runs (162 atoms): 25 to 36 s each on one H200.", "r²SCAN relaxation and single point, in our DFT code, 5 runs (162 atoms): 139 to 198 s each on 8 vCPUs (AMD EPYC).", "HSE06 relaxation and single point, in our DFT code, 5 runs (162 atoms): 19 to 22 s each on one H200.", "the whole cell's rough r²SCAN force constants, by finite differences, in our DFT code, 7 runs (162 atoms): 147 to 166 s each on one H200.", "the whole cell's rough r²SCAN force constants, by finite differences, in our DFT code, 4 runs (162 atoms): 176 to 228 s each on one H100.", "single points in r²SCAN, HSE06, DD-PBE0, HISS, with the search for lower states, in our DFT code, 7 runs (162 atoms): 44 to 55 s each on one H100."]}